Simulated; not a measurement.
{"formula": "SnVSbO6", "space_group": "P-31c", "property": "Mössbauer parameters", "of": {"nucleus": "121Sb"}, "method": {"name": "r²SCAN", "program": "dft", "known_error": "In our tests its isomer shifts missed 16 measured ones by 0.5 mm/s on average, and its quadrupole couplings missed 83 measured ones of various elements, three of them Sb's, by 10% in the median."}, "notes": ["The parameters are for atoms at rest. Velocities are for the γ ray of 37.13 keV. They are calculated without the U, on the structure and in the magnetic order that r²SCAN+U gave. The coupling is eQVzz, for the ground level's tabulated quadrupole moment Q of −543 mb (Stone, IAEA, INDC(NDS)-0833, 2021).", "The hyperfine field rests on the calculated magnetic order, leaves out its orbital and dipolar parts, and isn't given as a value. At Sb in Pd₂MnSb it was 15% too large (Phys. Rev. C 13, OSTI 7362589).", "The isomer shift is against InSb, from the density at the nucleus by a straight line that is fitted to the measured shifts of 16 sites. In our tests that line put InSb itself at +0.47 mm/s, and not at zero. How well it ranks similar crystals hasn't been tested.", "Spin–orbit coupling is left out, which can move the gradients at and beside Sn and Sb. In our tests it moved some heavy elements' by next to nothing, and Bi's in Bi₂Se₃ by over half.", "The gradients are those of the magnetic state, whose order, uneven filling of the orbitals or slight distortion can give a site a gradient or an asymmetry that the structure's symmetry forbids.", "The remaining notes are on the crystal's structure and ground state.", "In our tests on oxides, the gap in r²SCAN with a U missed measured ones by 0.5 eV on average, and was about as often too wide as too narrow.", "r²SCAN+U can choose the wrong magnetic order, or give one to a crystal that really has none."], "caution": "The crystal's structure or ground state is in some doubt; see the notes after the results.", "structure": {"cell": {"a": 5.124, "c": 8.873}, "sites": [["Sn", "2b", 0, 0, 0], ["V", "2c", "1/3", "2/3", 0.25], ["Sb", "2d", "2/3", "1/3", 0.25], ["O", "12i", 0.0036, 0.3424, 0.6301]], "relaxed_in": "r²SCAN+U (U = 1 eV on V)", "starting_structure": "a calculated one from the Alexandria database"}, "values": {"sites": {"Sb": {"isomer_shift_mm_per_s": 7.88, "quadrupole_coupling_mm_per_s": -1.42, "Vzz_1e21_V_per_m2": 3.24, "asymmetry": 0.01, "Vzz_axis": "along c", "contact_hyperfine_field_T": null}}}, "ground_state": {"method": "r²SCAN+U", "program": "dft", "energy_above_hull_meV_per_atom": 81, "magnetic_order": "antiferromagnetic"}, "notes_on_the_results": {"notes": ["At Sb the calculation gives a contact hyperfine field of size 12.2 T.", "By Löwdin's projections, Sb's valence shell holds 0.99 s and 1.77 p electrons, of which the p orbital along the axis of Vzz holds 0.58 electrons, and the two across it 0.59 each on average. These counts move charge from anions to cations, so they compare only between sites with like neighbours, and to about 0.03 electron. In our tests an imbalance of under 0.2 electron followed the gradient poorly. In a few test crystals an s electron was worth about −19 mm/s of shift, and a p electron +1.", "The remaining notes are on the crystal's structure and ground state.", "Another structure of this formula, one built by analogy with a form of CrSnSbO₆, in space group P4_2nm, lies 81 meV per atom below the crystal.", "The electrons with a U may settle in several states, and this is the lowest that a search found in this cell."]}, "run_times": {"this_property": ["r²SCAN single point, 3 runs (36 atoms, spin-polarised): from 31 s (24 k-points) to 75 s (90 k-points) on 16 vCPUs (AMD EPYC), summing to 3.0 min.", "r²SCAN single point with electric field gradients (36 atoms, 90 k-points, spin-polarised): 68 s on 16 vCPUs (AMD EPYC).", "Together these used 66 vCPU-minutes."]}}